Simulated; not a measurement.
{"formula": "PdAsO4", "space_group": "C2/c", "property": "magnetic ground state among collinear orders", "method": {"name": "r²SCAN", "program": "dft", "known_error": "On insulators without a U in our tests, it told rightly whether a magnet has a net moment or is an antiferromagnet in 124 of 135, missed measured ordered moments by 0.4 μB on average, and gave an order to 9 of 22 that really have none. Its competing phases and elements may have used any of our builds. Put on one zero, their energies agreed within 0.13 meV per atom in nine of ten, but about one magnetic run in fifty ended in another state."}, "notes": ["The moments are spins alone, and a site's is that within a sphere whose radius is about 0.4 of its atom's shortest bond.", "A label such as O2 counts that element's sites, in the structure's order."], "caution": "Some of these results are doubtful; see the notes after them.", "values": {"magnetic_order": "antiferromagnetic", "kind_of_order_is_decided_in_this_method": true, "net_moment_μB_per_formula_unit": 0.0, "site_moments_μB": {"Pd": [0.45, -0.45], "O2": [0.15, -0.15]}, "list_of_orders": [{"order": "the ground state's order (spins opposed in none of the Pd–Pd pairs at 4.84 Å, all at 4.95 Å and all at 5.26 Å)", "energy_meV_per_magnetic_atom": -2.0}, {"order": "spins opposed in half of the Pd–Pd pairs at 4.84 Å, half at 4.95 Å and all at 5.26 Å", "energy_meV_per_magnetic_atom": -1.0}, {"order": "parallel spins", "energy_meV_per_magnetic_atom": 0}, {"order": "spins opposed in half of the Pd–Pd pairs at 4.84 Å, none at 4.95 Å and half at 5.26 Å", "energy_meV_per_magnetic_atom": 0.4}, {"order": "spins opposed in all of the Pd–Pd pairs at 4.84 Å, none at 4.95 Å and all at 5.26 Å", "energy_meV_per_magnetic_atom": 0.5}]}, "structure": {"cell": {"a": 8.072, "b": 5.688, "c": 7.819, "beta": 96.58}, "sites": [["Pd", "4c", 0.25, 0.25, 0], ["As", "4e", 0, 0.0705, 0.25], ["O", "8f", 0.021, 0.2355, 0.0746], ["O", "8f", 0.1755, 0.1034, 0.7837]], "relaxed_in": "r²SCAN", "starting_structure": "a calculated one from the Alexandria database"}, "ground_state": {"method": "r²SCAN", "program": "dft", "energy_above_hull_meV_per_atom": 116}, "notes_on_the_results": {"notes": ["By their coarse meshes of k-points, the list's energies can be several meV off.", "Spins are parallel out to 4.83 Å, and opposed in all of the Pd–Pd pairs at 4.94 Å and in all at 5.29 Å. The spins form alternating (100) layers, 4.0 Å apart.", "This is the lowest state found from 15 collinear starts. The list's distances and energies, per Pd, are from rougher runs with fewer k-points, on the structure relaxed from parallel spins. With the two compared states relaxed and with the full k-points, this state lies 2.4 meV per Pd below parallel spins. The list leaves out further states, from +1.7 up.", "Without a U, the gap in r²SCAN of a compound with moments on an open d shell can be several times too narrow."]}}